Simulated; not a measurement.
{"formula": "CuBSe2", "space_group": "Pna2_1", "property": "self-trapping of a carrier as a small polaron", "of": {"carrier": "hole"}, "method": {"name": "r²SCAN supercell at one k-point, searched from several distortions in PBEsol, with the carrier's self-interaction avoided by taking its energy from an orbital of the distorted, neutral cell and its forces from a run with a twentieth of it", "program": "VASP 6.6.1, with our DFT code for the permittivities", "known_error": "In 34 cases in oxides and halides, of which only three were free holes, it agreed with measurement on whether a carrier traps itself."}, "notes": ["A starting distortion around a single atom was calculated for Cu and Se, and for no other element.", "The remaining notes are on the crystal's structure and ground state.", "r²SCAN puts Cu's and Ag's filled d levels too high, so such a compound's gap is typically 0.6 to 1.1 eV too narrow, and can close."], "caution": "Some of these results are doubtful; see the notes after them.", "structure": {"cell": {"a": 6.137, "b": 7.381, "c": 5.986}, "sites": [["Cu", "4a", 0.0876, 0.1257, 0], ["B", "4a", 0.0647, 0.6266, 0.0084], ["Se", "4a", 0.0577, 0.6044, 0.6558], ["Se", "4a", 0.1072, 0.144, 0.607]], "relaxed_in": "r²SCAN", "starting_structure": "a calculated one from the Alexandria database"}, "values": {"trapping_energy_eV": 0.0}, "ground_state": {"method": "r²SCAN", "program": "our DFT code", "energy_above_hull_meV_per_atom": 44, "magnetic_order": "none"}, "notes_on_the_results": {"notes": ["The supercell has 64 atoms, and its images lie 11.3 Å apart. In that cell, at one mean-value k-point, away from Γ, VASP relaxed six starting distortions with PBEsol, in which none bound the hole, and then the likeliest of them with r²SCAN. In r²SCAN, at that k-point, the undistorted cell's highest filled orbital is 52% on Cu and 43% on Se, counting only what lies within spheres about the atoms.", "No self-trapped hole was found. From the likeliest starting structure it spread too far to count as localised in both functionals, even when the forces that it exerts on the atoms were artificially increased. So the trapping energy is given as 0. A large polaron, wider than the cell, isn't ruled out.", "Another form of this crystal is 2 meV per atom lower, so this one may be unstable to a distortion that this supercell can't hold."]}, "run_times": {"this_property": ["Our DFT code, r²SCAN single point (16 atoms, 36 k-points): 13 s on 4 vCPUs (AMD EPYC).", "Our DFT code, r²SCAN DFPT Γ-point phonons, permittivity and Born charges with their ground state (16 atoms, 72 k-points, further k-points of its own for the field's response): 2.1 min on 16 vCPUs (AMD EPYC)."]}}